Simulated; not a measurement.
{"formula": "Sc4TiPt5", "space_group": "P4/mmm", "property": "plasma frequency and Fermi velocity", "method": {"name": "r²SCAN", "program": "The DFT code and BoltzTraP2 26.3.1", "known_error": "In our tests on 28 metals, its plasma frequencies missed the measured ones by 13% in the median and were mostly too high, most of all in the magnets Fe and FeSn, at 1.7 and 2.6 times the measured."}, "notes": ["BoltzTraP2 interpolated the bands from 1965 irreducible k-points. The sums over the Fermi surface are at 300 K, without spin–orbit coupling. The plasma frequency is Drude's, unscreened. All electrons are taken to have one mean free path λ, which isn't calculated. Correlations that make electrons heavier are left out."], "values": {"plasma_frequency_eV": 5.38, "rms_fermi_velocity_1e5_m_per_s": 5.09, "resistivity_times_mean_free_path_1e-16_ohm_m2": 9.35, "lowest_plasma_frequency_eV": 3.55, "highest_plasma_frequency_eV": 6.1, "resistivity_times_mean_free_path_along_best_axis_1e-16_ohm_m2": 7.63, "resistivity_times_mean_free_path_along_worst_axis_1e-16_ohm_m2": 17.0}, "structure": {"cell": {"a": 3.261, "c": 16.322}, "sites": [["Sc", "2g", 0, 0, 0.1956], ["Sc", "2g", 0, 0, 0.3983], ["Ti", "1a", 0, 0, 0], ["Pt", "1d", 0.5, 0.5, 0.5], ["Pt", "2h", 0.5, 0.5, 0.0889], ["Pt", "2h", 0.5, 0.5, 0.2958]], "relaxed_in": "r²SCAN", "starting_structure": "a calculated one from the Alexandria database"}, "ground_state": {"method": "r²SCAN", "program": "dft", "energy_above_hull_meV_per_atom": 58, "magnetic_order": "none"}, "notes_on_the_results": {"notes": ["The plasma frequency is 6.10 eV in the ab plane and 3.55 along c, with a root mean square of 5.38. On their own k-mesh, these sums have 0.74 states per eV and atom at the Fermi level.", "The resistivity times λ is 7.63 × 10⁻¹⁶ Ω m² in the ab plane and 17.0 along c, with a harmonic mean of 9.35."]}, "run_times": {"this_property": ["r²SCAN single point with band energies (10 atoms, 288 k-points, bands at 56 k-points): 24 s on 4 vCPUs (AMD EPYC).", "r²SCAN single point with band energies, 9 runs (10 atoms, 288 k-points): from 7 s (bands at 128 k-points) to 35 s (bands at 983 k-points) on 16 vCPUs (AMD EPYC), summing to 3.0 min.", "BoltzTraP2, band interpolation and Boltzmann transport, 5 runs (10 atoms, 10 bands): from 10 s (304 irreducible k-points) to 34 s (1,965 irreducible k-points) on 4 vCPUs (AMD EPYC), summing to 84 s.", "Together these used 56 vCPU-minutes."]}}